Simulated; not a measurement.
{"formula": "MgTa2O6", "space_group": "P4_2/mnm", "property": "point defect", "of": {"defect": "interstitial H"}, "method": {"name": "HSE06 supercell at one k-point, with the atoms held where r²SCAN left them after a search in PBEsol, and corrected for its size", "program": "VASP 6.6.1, with our DFT code for the band gap and the permittivities, and pydefect 0.10.1 for the correction", "known_error": "This sort of defect wasn't checked systematically, but donors' levels deeper than 0.1 eV were 0.3 eV from measured ones on average, and anion vacancies' 0.5 eV."}, "notes": ["Charges from +1 to −1 were calculated, in a supercell of 90 atoms whose images lie 10.3 Å apart. There, at one mean-value k-point, away from Γ, VASP relaxed twelve defect structures with PBEsol, and then, with r²SCAN, the best at each charge that the defect held. A relaxation stops, often at its first step in the second functional, once it is predicted to gain under 4 meV more in the first or 8 meV in the second, and that gain is counted. One that runs out of steps may have up to 50 meV left. The size correction (after Kumagai and Oba) uses a static permittivity of 31 to 32 by axis.", "VASP then ran HSE06 on three of the defect's structures and on the perfect cell, with the atoms held. Those are the states that were stable in r²SCAN or might become so, and the hybrid hasn't tested any other charge. The valence-band top is the perfect cell's highest level, moved by r²SCAN's step from its k-point to the true top, and the gap of 4.4 eV is HSE06's by our DFT code. These values leave out spin–orbit coupling, which hardly changes the ground state's gap.", "Only its likeliest places were calculated, so a lower one may have been missed. Only the nearest neighbours are listed, so longer bonds may be left out.", "In such a compound of Ta, HSE06's gap may be too wide as well as too narrow, and the levels' depths err with it.", "The remaining notes are on the crystal's structure and ground state.", "A real form can lie above another if it is made at high pressure or temperature. DFT can also misrank two forms, as r²SCAN puts rutile above anatase, and hcp Co above bcc.", "In a wide-gap oxide of Ti, V, Nb, Ta, Mo or W, the gap in r²SCAN is typically 0 to 15% below the measured edge of absorption, by our tests."], "caution": "Some of these results are doubtful; see the notes after them.", "structure": {"cell": {"a": 4.724, "c": 9.191}, "sites": [["Mg", "2a", 0, 0, 0], ["Ta", "4e", 0, 0, 0.3322], ["O", "4f", 0.3106, 0.3106, 0], ["O", "8j", 0.2977, 0.2977, 0.3244]], "relaxed_in": "r²SCAN", "starting_structure": "a measured one from the Crystallography Open Database"}, "values": {"host_band_gap_eV": 4.4, "stable_charges": null, "transition_levels": [{"charges": "+1/-1", "above_valence_band_eV": null, "below_conduction_band_eV": null}]}, "ground_state": {"method": "r²SCAN", "program": "our DFT code", "energy_above_hull_meV_per_atom": 6, "magnetic_order": "none"}, "notes_on_the_results": {"notes": ["The study in r²SCAN has these doubts. An electron traps itself beside it by 0.39 eV, and in the perfect crystal by 0.30 eV, so the defect hardly binds it, and the energy and levels at a charge of 0 aren't counted. The hybrid ran only on its structures, so a level beside a charge of 0 isn't settled here either.", "As the Fermi level rises through the gap, the defect's charge seems to go from +1 to −1. (+1/−1) isn't settled: at a charge of 0, the study in r²SCAN, with self-interaction taken out, traps its electron, and the hybrid binds it less than that study does, and by under 0.6 eV if at all, on a structure from that study. Whatever that state's energy, the charges +1 and −1 cross 4.22 eV above the valence-band top and 0.18 eV below the conduction-band bottom, so the donor level is at least that deep. The charge of −1 may not be stable at all, since the state at a charge of 0 may lie lower.", "Counting from the valence-band top, the study from r²SCAN's energies, in the same gap, has (+1/0) at 4.01 eV; (0/−1) unsettled at 4.28 eV. That study's energy at a charge of 0 isn't plain r²SCAN's, whose self-interaction tends to spread a carrier. The trapped electron's energy is taken from its orbital, as calculated in the same structure without that carrier. Not all of that study's levels are settled.", "At a charge of +1, it has 1 O at 1.00 Å. At a charge of −1, it has 2 Ta at 1.78 Å and 4 O at 1.96 to 2.06 Å.", "With self-interaction taken out, the study in r²SCAN traps an electron 0.39 eV from the conduction-band bottom, at a charge of 0. Methods can differ by half an eV or more on such a carrier, even on one structure.", "These further numbers aren't settled. A state at a charge of 0 isn't counted, since a carrier is bound less than in r²SCAN with its self-interaction taken out. If it is counted, then by HSE06's own states, at +1, 0 and −1, the metastable (+1/0) lies 0.04 eV below the conduction-band bottom.", "The remaining notes are on the crystal's structure and ground state.", "The crystal lies 6 meV per atom above another structure of this formula, one built by analogy with a form of CdTa₂O₆, in space group Pbcn."]}, "run_times": {"this_property": ["Our DFT code, r²SCAN single point (18 atoms, 75 k-points): 5 s on 4 vCPUs (Intel Xeon 6975P-C).", "Our DFT code, HSE06 single point with band energies (18 atoms, 32 k-points, bands at 1 k-point): 23 s on 16 vCPUs (AMD EPYC).", "Our DFT code, r²SCAN single point with band energies (18 atoms, 108 k-points, bands at 4 k-points): 11 s on 4 vCPUs (AMD EPYC).", "Our DFT code, r²SCAN DFPT Γ-point phonons, permittivity and Born charges with their ground state (18 atoms, 75 k-points, further k-points of its own for the field's response): 22 s on 16 vCPUs (AMD EPYC).", "pydefect, finite-size charge corrections, 18 runs: 2 to 3 s each on 4 vCPUs, summing to 49 s.", "Its runs, timed or not, include those on the perfect crystal, and the semilocal search for the defect's structures."]}}